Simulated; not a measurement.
{"material": "Fm-3m CoSi₂(110) on Pm-3m NdZn(110)", "family": "joints between two conductors", "design": {"substrate": "NdZn", "film": "CoSi2", "fit": 1}, "method": "One abrupt interface between two stoichiometric slabs in vacuum, at 0 K, with the film strained to the substrate. Indices are on the axes of each space group's standard setting. Each crystal was relaxed beforehand in r²SCAN+rVV10 in VASP. The learned potential PET-MAD ranked its faces and endings, and with D3 chose the arrangement, and but for magnetic metals and some other magnets set the film's thinning and inner displacements and each slab's far face, which DFT holds as they are. r²SCAN+rVV10 in our DFT code (PAW, 480 eV, dipole correction) relaxed up to 6 Å on each side of the interface, and the same atoms of each slab alone, for up to three pairs of endings. The values are those of the pair with the highest work of separation less the cost of its two cuts, which is the potential's less what the bare slabs gain in DFT.", "check_against_measurements": {"summary": "The works were compared with published values for 30 pairs. The 6 pairs of solid elements, whose values rest on estimated surface energies, were 0.27 J/m² off (root mean square), but the 24 of a metal on a carbide, nitride or boride, mostly measured as liquid drops and then raised by 28% (the median by which the solid metals' calculated surface energies exceed their liquids' measured surface tensions), were 1.3 J/m² too high on average, and their differences hardly beat predicting none (1.15 against 1.26 J/m²). The work functions of 41 faces, nearly all of elements, were 0.31 eV off, and 0.11 eV too low on average. Works between other compounds, and the distance, are unchecked. About a fifth of the library was added after this comparison: most of its magnets, ordered alloys and semimetals, every crystal of over 24 atoms, and those with Pr, Nd or a noble gas.", "properties": {"work of separation": {"bar": "missed, with an error in a change of 1.18 J/m², against a bar of 0.45 and 1.44 for predicting no change", "least_change_taken_as_resolved": "1.45 J/m²"}, "contact potential": {"bar": "missed, with an error in a change of 0.41 eV, against a bar of 0.30 and 0.82 for predicting no change", "least_change_taken_as_resolved": "0.45 eV"}}}, "warnings": ["The 4f electrons of Nd are held in the core, as for a trivalent atom, by pslibrary's PAW files with an added f projector that was set by agreement with VASP.", "Nothing tests how far the two crystals would react in time, or whether this interface could be grown. Other faces, endings or oxygen contents can give very different values."], "substrate": {"formula": "NdZn", "space_group": "Pm-3m", "lattice_lengths_A": [3.652, 3.652, 3.652], "face": "(110)", "cells_in_the_ending": 1, "outer_planes_before_relaxing": "NdZn, NdZn at 2.6 Å", "on_the_relaxed_bare_face": "each element's outermost atom lies at a depth of 0.0 Å for Nd and 0.0 Å for Zn", "bare_work_function_eV": 3.44}, "film": {"formula": "CoSi2", "space_group": "Fm-3m", "lattice_lengths_A": [5.308, 5.308, 5.308], "face": "(110)", "cells_in_the_ending": 1, "outer_planes_before_relaxing": "CoSi₂, CoSi₂ at 1.9 Å", "on_the_relaxed_bare_face": "each element's outermost atom lies at a depth of 0.0 Å for Co and 0.1 Å for Si", "note": "The lattice lengths are the unstrained crystal's, and the bare levels the strained film's.", "bare_work_function_eV": 5.1}, "fit": "1 cell of CoSi₂(110) on 1 of NdZn(110), with [1-10] along [001], in 18.9 Å² and 31 atoms; the film is strained by −2.7% and −2.7% in the plane and +2.1% along its normal", "values": {"work_of_separation_J_per_m2": 3.52, "shortest_distance_across_A": 2.55, "contact_potential_eV": 1.66}, "standard_errors": {}, "definitions": {"work_of_separation_J_per_m2": "The energy to part the interface into two relaxed slabs, with the film still strained.", "shortest_distance_across_A": "The shortest distance between an atom of the substrate and one of the film.", "contact_potential_eV": "The film's work function less the substrate's, on the bare faces that join."}, "search": ["the learned potential PET-MAD, with D3's dispersion, relaxed 32 placings, and has a work of separation of 3.56 J/m² for this one", "NdZn ends, before relaxing and in one cell of its face, in NdZn, NdZn at 2.6 Å", "CoSi₂ ends, before relaxing and in one cell of its face, in CoSi₂, CoSi₂ at 1.9 Å", "the potential has no spin, and was given La in place of Nd"], "other_endings": [], "bonding": "shortest distance across 2.55 Å (Si–Zn, the film's atom first); contacts within 1.17 times their covalent radii and 0.7 Å of both atoms' shortest: Si–Zn 10.6 per nm² at 2.55 Å, Co–Zn 10.6 per nm² at 2.69 Å, Si–Nd 21.2 per nm² at 3.10–3.11 Å, Co–Nd 10.6 per nm² at 3.26 Å", "structure": {"cell_A": [[3.652, 0.0, 0.0], [0.0, 5.165, 0.0], [0.0, 0.0, 38.4]], "symbols": "Nd Zn Nd Zn Nd Zn Nd Zn Nd Zn Co Si Si Co Si Si Co Si Si Co Si Si Co Si Si Co Si Si Co Si Si", "substrate_atoms": 10, "positions_from_the_learned_potential_A": [[0.0, 5.15, 6.98], [1.83, 2.57, 7.26], [3.65, 2.58, 9.82], [1.83, 0.0, 9.52], [0.0, 0.0, 12.4], [1.83, 2.58, 12.4], [3.63, 2.57, 15.16], [1.82, 5.16, 14.95], [3.63, 5.16, 17.77], [1.81, 2.58, 17.88], [3.63, 2.58, 31.42], [1.81, 1.23, 31.37], [1.81, 3.92, 31.37], [1.81, 5.16, 29.43], [3.64, 3.83, 29.53], [3.64, 1.32, 29.53], [3.63, 2.57, 27.61], [1.81, 1.26, 27.56], [1.81, 3.89, 27.56], [1.81, 5.15, 25.68], [3.64, 3.83, 25.68], [3.63, 1.31, 25.68], [3.63, 2.57, 23.76], [1.81, 1.26, 23.8], [1.81, 3.89, 23.8], [1.81, 5.16, 21.92], [3.64, 3.82, 21.84], [3.63, 1.33, 21.84], [3.63, 2.58, 19.84], [1.81, 1.24, 20.03], [1.81, 3.92, 20.03]], "relaxed_positions_A": [[0.0, 5.15, 6.98], [1.83, 2.57, 7.26], [3.65, 2.58, 9.82], [1.83, 0.0, 9.52], [0.0, 0.0, 12.4], [1.83, 2.58, 12.4], [3.65, 2.58, 15.04], [1.82, 5.16, 14.95], [3.64, 5.16, 17.64], [1.82, 2.58, 17.65], [3.63, 2.58, 31.24], [1.81, 1.23, 31.19], [1.81, 3.93, 31.19], [1.81, 5.16, 29.25], [3.64, 3.84, 29.35], [3.64, 1.33, 29.36], [3.64, 2.58, 27.44], [1.81, 1.26, 27.38], [1.81, 3.89, 27.38], [1.81, 5.16, 25.5], [3.64, 3.84, 25.5], [3.64, 1.31, 25.5], [3.64, 2.58, 23.57], [1.81, 1.26, 23.6], [1.81, 3.89, 23.6], [1.81, 5.16, 21.71], [3.64, 3.82, 21.64], [3.64, 1.33, 21.64], [3.64, 2.58, 19.62], [1.81, 1.24, 19.82], [1.81, 3.91, 19.82]], "largest_force_eV_per_A": 0.024}, "run_times": ["structure search with the learned potential PET-MAD and D3 (31 atoms): 92 s on 16 vCPUs (Intel Xeon).", "r²SCAN+rVV10 relaxation of a slab in our DFT code, 3 runs (10 to 31 atoms): 21 to 117 s each on 16 vCPUs (AMD EPYC).", "r²SCAN+rVV10 single point of a slab in our DFT code, 3 runs (10 to 31 atoms): 12 to 63 s each on 16 vCPUs (AMD EPYC, Intel Xeon)."]}